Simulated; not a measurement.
{"formula": "YHfAs2", "space_group": "R-3m", "property": "optical response and colour of a metal", "method": {"name": "r²SCAN", "program": "dft", "known_error": "In our tests on 21 metals, its reflectance near 633 nm missed the measured one by 4 percentage points in the median, but by 19 to 28 in copper, TiN and AuAl₂, and in an earlier test by 38 in VN."}, "notes": ["The spectrum is that of independent particles, without local fields or spin–orbit coupling. The free electrons' damping isn't calculated, but taken as 0.1 eV. The transitions between bands are smeared by 0.1 eV, and their lifetimes, which would smooth peaks and dips, are left out.", "A reflectance is a flat surface's at normal incidence, and the colour is that of its mirror reflection in daylight. They and ε are means over polarisations. The film is free-standing and has that mean ε, and the sunlight is AM1.5G. The sphere is far smaller than the wavelength, and a value for a range is a mean over photon energy.", "The lowest plasmon is taken as the first energy at which ε₁ rises through zero with an ε₂ under 2, or under 5 if that zero is sharp. The strongest peak of energy loss can lie far higher. Over 8 eV ε₁ often grazes zero, so the plasmon can be many eV wide, and another zero could have counted. Its energy hasn't been tested against measurement."], "structure": {"cell": {"a": 3.94, "c": 19.505}, "sites": [["Y", "3a", 0, 0, 0], ["Hf", "3b", 0, 0, 0.5], ["As", "6c", 0, 0, 0.2441]], "relaxed_in": "r²SCAN", "starting_structure": "a calculated one from the Alexandria database"}, "values": {"unscreened_plasma_energy_of_free_electrons_eV": 4.93, "least_unscreened_plasma_energy_over_polarisations_eV": 4.76, "polarisation_of_plasmon_and_onset": "none, as they are those of the mean ε", "lowest_plasmon_eV": 17.94, "interband_onset_eV": null, "reflectance_percent": {"450 nm": 39, "550 nm": 34, "633 nm": 31, "650 nm": 30}, "permittivity_at_633_nm": {"ε1": 6.3, "ε2": 7.4}, "interband_ε2": {"0.5 eV": 11, "0.75 eV": 11, "1 eV": 7.1, "1.25 eV": 5.5, "1.5 eV": 5.4, "2 eV": 7.3, "3 eV": 10, "5 eV": 12}, "colour_CIELAB": {"L*": 65, "a*": -1, "b*": -5, "C*": 6}, "sunlight_absorbed_by_an_opaque_piece_percent": 55, "daylight_through_a_10_nm_film_percent": 43, "width_of_hyperbolic_range_eV": 0.0, "absorption_of_a_small_sphere_in_water_um2_per_um3": {"400 to 700 nm": 13, "700 to 1350 nm": 14}, "mean_interband_ε2_from_800_to_2500_nm": 7.6}, "ground_state": {"method": "r²SCAN", "program": "dft", "energy_above_hull_meV_per_atom": 19, "magnetic_order": "none"}, "notes_on_the_results": {"notes": ["The free electrons' plasma energy is 4.93 eV (5.0 across c and 4.8 along c). The mean ε₁ first rises through zero at 1.43 eV, but with an ε₂ of 6.1 that is too damped to count as a plasmon. The lowest zero that is sharp, or has little loss, is the plasmon at 17.94 eV.", "Up to 8 eV, the mean ε₂ of the transitions between bands has a local peak of 12 at 5.0 eV. It is already over 1 at 0.3 eV, the lowest energy that is looked at, so no onset is given. A clear window, in which it stays under 1 just above the plasmon, is looked for only where the plasmon lies under 5 eV.", "Between 0.5 and 5 eV, a small sphere of it in water absorbs with its most prominent peak at 1.33 eV, where its cross-section for each volume is 22 μm² per μm³ and ε is −2.6 + 6.1i for the polarisation that absorbs most. By 5 eV that cross-section has risen further, to 38. The sphere's plasmon needs ε₁ near −3.5 and a small ε₂.", "From 5.20 eV to 5.39 eV, ε₁ is negative for one polarisation and positive for another. But to count as hyperbolic it has to be larger in size than ε₂ in both, and no such range is 0.05 eV wide. Within that stretch it comes nearest at 5.22 eV, where ε is 0.22 + 11i across c and −0.24 + 12i along c."]}, "run_times": {"this_property": ["r²SCAN single point with independent-particle optics (4 atoms, 864 k-points, 70 bands, k·p interpolation between the k-points): 45 s on 4 vCPUs (AMD EPYC)."]}}